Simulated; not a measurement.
{"material": "amorphous SiO₂/largely crystalline HfO₂ with an oxide layer of Pm, at 10.9×10¹⁴ cations/cm²", "family": "thinner and thicker dipole layers between amorphous silica and largely crystalline hafnia", "design": {"dopant": "Pm", "codopant": null, "share": 50, "cations": 12}, "added_cations_1e14_per_cm2": {"Pm": 10.88}, "method": "Learned potentials made this structure. NEP89 quenched the two films, and PET-MAD relaxed them, and then, with every mass set to 25 u, melted the middle of the stack at 5000 K, held it at 3200 K for 4.5 ps, cooled it to 1400 K in 9 ps and then to 100 K, and relaxed it. r²SCAN in our DFT code at 500 eV (PAW, Γ point, dipole correction) then relaxed it for up to 12 steps, towards 0.12 eV/Å. Atoms tagged 0 stayed where the potentials put them, and those tagged 2 moved as one body. The undoped stacks' and crystalline oxides' values were calculated beforehand in our DFT code, with the same PAW files. A threshold shift is the vacuum step of a blank, which is the same stack with a layer of HfO₂, less this stack's. The learned potential is poor for open 4f shells, so it melted La in place of Pm, and only the DFT relaxation tells the two apart. There Pm is trivalent, with its 4f electrons held in the core, so their levels are left out of the gap. The blank's layer has as many cations as this one. What HSE06 adds to the blank is taken from a blank with eight. No cell was tested for whether bonds still join the silica to the hafnia.", "check_against_measurements": "At this dose the method failed its check. With La, Al and Y, mean shifts from the blank were 0.37 V off, where predicting no shift gives 0.29, though the three came out in the measured order. From the stack with no layer, which wasn't the check's zero, they were 0.20 V off. The measured values were interpolated or scaled from other doses, and the other elements and quantities are unchecked at this one. No measured shift was compared for Pm.", "limits": "There is no silicon channel, gate metal or fixed charge, and the layer was put at the interface by hand. The potentials have no explicit long-range electrostatics. PET-MAD's energies favour large dipoles more than r²SCAN's do, so it probably exaggerates differences between layers. The slab's free faces can set its gap. The melt's height is fixed by an assumed volume for each oxide, which the added thickness mostly repeats.", "note": "This is one small glass. Its step scatters from glass to glass by 0.6 to 1.2 V, depending on the layer, so only the mean of many is a prediction. A state's shares are as our DFT code divides it among the atoms, and another division would give other shares.", "caution": "Some of these results are doubtful; see the notes after them.", "zero_of_the_shifts": "The blank only adds HfO₂ to HfO₂, which should shift nothing, yet its vacuum step lies 0.41 ± 0.05 V from that of the stack with no layer, for an unknown cause. So the zero of these shifts is unsure by about that much, and those from the blank were mostly more negative than the measured ones.", "threshold_shift_of_all_cells_V": {"mean": -0.833, "standard_error": 0.078, "cells": 128, "mean_from_the_stack_with_no_layer": -0.423}, "r2SCAN": {"vacuum_step_hafnia_less_silica_eV": 1.333, "slab_gap_eV": 2.793, "highest_filled_state_shares": {"O": 0.95, "Si": 0.0, "Hf": 0.05, "Pm": 0.0}, "lowest_empty_state_shares": {"O": 0.69, "Si": 0.19, "Hf": 0.01, "Pm": 0.11}, "threshold_shift_V": -3.278, "largest_force_left_eV_per_angstrom": 0.37, "dopants": {"Pm": {"effective_coordination_number": 5.29, "oxygen_bond_angstrom": 2.352, "share_of_its_oxygens_on_Si": 0.36, "share_of_its_oxygens_on_Hf": 0.62}}, "Si_O_Si_bridges": 41, "oxygens_on_one_Si": 14, "O_O_bonds": 0}, "structure_from_the_learned_potentials": {"cell_angstrom": [10.5, 10.5, 31.0], "elements": "O O O O O Si Si O O O O O O O Si O O Si O O O Si Si Si Si O O Si O O O Si O Si O O O O O O O Si O O O Si O Si O O Si Si O O Si O Si O O Si Si O O O Si O Si O O Si O Si Hf Hf Hf Hf Hf O O O O Hf O O Hf O Hf Hf Hf O O O O Hf O Hf O O O O O O O O O O O O O O O Hf Hf O Hf O Hf O O O Hf O Hf O O O O Hf O Hf O Hf Hf Hf O O O O O O O O O Hf Pm O O Pm O O O Pm Pm O O Pm Pm Pm O Pm O Pm O Pm O O O O O Pm O O O Pm", "tags": "111011110011111000011110100010110000011011011000010000010010110001100001212121212122212122111222111222212211211212212212111122111111212212212211111111111111111111111111111111", "positions_angstrom": [[0.457, 8.468, 17.025], [6.83, 6.043, 17.195], [2.342, 4.652, 10.155], [6.349, 4.383, 5.923], [6.789, 8.78, 9.627], [7.154, 6.963, 15.945], [3.419, 1.934, 11.744], [4.873, 5.434, 10.93], [3.03, 7.819, 6.275], [0.044, 4.913, 8.654], [0.085, 0.407, 9.939], [8.838, 3.268, 12.703], [7.524, 0.22, 11.296], [10.454, 6.764, 14.988], [10.026, 7.304, 16.459], [4.617, 9.996, 6.444], [5.6, 1.878, 5.929], [1.66, 4.864, 8.71], [2.139, 3.711, 7.678], [2.922, 5.889, 12.531], [7.718, 8.215, 12.134], [8.972, 4.377, 11.542], [2.476, 8.837, 9.618], [7.954, 4.515, 6.187], [6.284, 4.967, 10.204], [3.749, 8.804, 8.624], [10.024, 2.492, 7.609], [2.183, 3.877, 6.057], [6.241, 3.318, 10.046], [4.959, 3.397, 8.003], [4.326, 8.115, 12.794], [3.385, 4.87, 11.357], [3.728, 3.622, 5.627], [8.817, 10.15, 6.324], [9.662, 0.844, 5.592], [1.021, 2.878, 5.461], [1.15, 9.013, 8.622], [10.146, 6.095, 17.53], [6.51, 6.167, 9.165], [2.187, 6.271, 8.115], [3.671, 3.5, 12.105], [2.902, 7.557, 12.298], [5.723, 0.973, 8.402], [9.305, 8.729, 10.217], [2.551, 7.579, 10.676], [6.803, 7.678, 8.474], [1.872, 5.429, 5.648], [10.202, 9.527, 9.106], [5.679, 7.827, 7.305], [8.87, 8.53, 19.672], [5.149, 3.364, 6.375], [10.038, 2.383, 5.981], [9.385, 9.998, 7.825], [8.171, 4.303, 7.803], [5.798, 0.552, 6.82], [4.138, 1.81, 10.252], [9.48, 3.697, 8.551], [8.848, 3.365, 5.441], [2.369, 10.029, 10.72], [4.233, 8.568, 7.11], [7.801, 9.232, 10.851], [9.128, 3.502, 10.128], [7.244, 10.468, 6.44], [8.555, 5.945, 5.671], [9.135, 7.288, 6.39], [1.788, 1.767, 11.655], [5.238, 2.314, 9.178], [8.223, 7.359, 7.749], [0.26, 7.228, 6.568], [1.817, 6.752, 6.603], [8.934, 8.699, 5.589], [1.031, 0.359, 11.261], [0.972, 1.362, 25.123], [7.685, 10.175, 20.127], [3.566, 3.112, 24.038], [4.661, 8.216, 21.349], [8.814, 6.612, 24.014], [6.559, 4.418, 20.927], [2.45, 4.861, 23.742], [8.492, 7.905, 16.279], [7.695, 4.863, 23.73], [5.324, 1.329, 17.98], [4.937, 3.116, 25.511], [7.379, 10.106, 25.548], [6.231, 1.36, 25.134], [9.083, 6.608, 21.824], [3.567, 6.614, 24.035], [10.093, 8.32, 21.243], [8.812, 10.112, 24.014], [2.123, 3.11, 25.559], [9.118, 3.171, 21.82], [2.39, 0.28, 15.235], [7.888, 1.547, 14.534], [6.231, 4.862, 25.131], [10.181, 3.112, 25.49], [0.976, 4.859, 25.124], [2.99, 4.828, 19.864], [8.578, 4.311, 19.004], [6.135, 8.056, 15.281], [4.976, 1.368, 23.552], [4.977, 8.362, 23.551], [7.38, 6.612, 25.545], [2.122, 6.612, 25.551], [3.808, 10.106, 21.88], [7.696, 8.361, 23.727], [10.223, 1.365, 23.533], [5.315, 6.572, 20.13], [9.013, 10.059, 21.846], [10.224, 8.366, 23.535], [3.734, 2.389, 17.086], [6.951, 2.311, 17.497], [6.233, 8.359, 25.129], [1.187, 10.368, 16.76], [7.379, 3.113, 25.547], [0.975, 8.363, 25.122], [0.99, 9.714, 20.63], [3.564, 10.115, 24.034], [4.935, 10.115, 25.506], [9.986, 0.365, 15.83], [2.121, 10.113, 25.555], [2.679, 3.035, 18.867], [8.921, 1.327, 19.68], [7.832, 2.96, 20.359], [2.563, 1.574, 20.444], [10.182, 6.613, 25.489], [4.936, 6.614, 25.511], [3.265, 8.287, 19.937], [4.565, 1.442, 21.256], [0.789, 6.894, 20.298], [4.627, 4.908, 21.163], [6.861, 10.264, 18.252], [10.255, 4.111, 17.899], [8.813, 3.113, 24.015], [2.641, 10.15, 19.537], [2.448, 1.364, 23.74], [10.224, 4.86, 23.537], [4.573, 0.205, 19.485], [2.451, 8.366, 23.741], [4.974, 4.867, 23.552], [0.684, 3.423, 19.624], [10.18, 10.118, 25.488], [7.695, 1.361, 23.736], [5.426, 3.078, 14.564], [3.825, 1.927, 15.078], [6.177, 6.792, 12.972], [6.478, 8.801, 20.931], [3.82, 3.186, 21.99], [3.847, 8.838, 15.424], [7.392, 5.071, 11.415], [7.491, 5.982, 14.661], [4.683, 2.77, 19.463], [10.07, 7.744, 12.866], [2.345, 6.835, 18.476], [5.142, 0.437, 16.018], [0.203, 10.352, 12.534], [7.311, 3.75, 15.876], [1.86, 5.18, 15.16], [7.516, 6.481, 19.741], [1.771, 4.384, 17.431], [0.735, 5.025, 21.434], [3.112, 6.76, 16.106], [6.717, 1.912, 12.713], [9.924, 5.618, 11.876], [7.689, 10.392, 16.189], [2.153, 2.974, 14.605], [4.18, 1.162, 12.931], [1.782, 8.059, 13.296], [1.495, 1.078, 18.257], [2.794, 9.316, 17.608], [0.212, 1.347, 21.171], [3.654, 6.515, 22.012], [9.768, 3.448, 16.098], [6.579, 1.375, 20.882], [10.38, 1.88, 14.175]]}, "structure_after_r2SCAN": {"cell_angstrom": [10.5, 10.5, 31.0], "elements": "O O O O O Si Si O O O O O O O Si O O Si O O O Si Si Si Si O O Si O O O Si O Si O O O O O O O Si O O O Si O Si O O Si Si O O Si O Si O O Si Si O O O Si O Si O O Si O Si Hf Hf Hf Hf Hf O O O O Hf O O Hf O Hf Hf Hf O O O O Hf O Hf O O O O O O O O O O O O O O O Hf Hf O Hf O Hf O O O Hf O Hf O O O O Hf O Hf O Hf Hf Hf O O O O O O O O O Hf Pm O O Pm O O O Pm Pm O O Pm Pm Pm O Pm O Pm O Pm O O O O O Pm O O O Pm", "tags": "111011110011111000011110100010110000011011011000010000010010110001100001212121212122212122111222111222212211211212212212111122111111212212212211111111111111111111111111111111", "positions_angstrom": [[0.669, 8.049, 16.255], [7.232, 5.733, 16.829], [2.345, 4.602, 10.132], [6.349, 4.383, 5.923], [6.81, 8.706, 9.683], [7.41, 6.558, 15.492], [3.399, 1.93, 11.63], [4.858, 5.424, 10.922], [3.03, 7.819, 6.275], [0.044, 4.913, 8.654], [0.064, 0.425, 9.885], [8.688, 3.136, 12.615], [7.541, 0.112, 11.316], [10.889, 5.952, 14.645], [10.339, 6.755, 15.97], [4.617, 9.996, 6.444], [5.6, 1.878, 5.929], [1.66, 4.864, 8.71], [2.139, 3.711, 7.678], [2.815, 5.828, 12.494], [7.804, 8.091, 12.142], [8.881, 4.247, 11.483], [2.476, 8.822, 9.623], [7.954, 4.515, 6.187], [6.251, 4.944, 10.154], [3.749, 8.804, 8.624], [10.024, 2.492, 7.609], [2.183, 3.877, 6.057], [6.201, 3.284, 10.054], [4.959, 3.397, 8.003], [4.199, 7.948, 12.937], [3.366, 4.842, 11.339], [3.728, 3.622, 5.627], [8.817, 10.15, 6.324], [9.662, 0.844, 5.592], [1.021, 2.878, 5.461], [1.15, 9.013, 8.622], [10.199, 5.767, 17.195], [6.455, 6.138, 9.104], [2.187, 6.271, 8.115], [3.677, 3.479, 12.095], [2.798, 7.511, 12.26], [5.723, 0.973, 8.402], [9.339, 8.681, 10.193], [2.705, 7.532, 10.603], [6.803, 7.678, 8.474], [1.872, 5.429, 5.648], [10.202, 9.527, 9.106], [5.679, 7.827, 7.305], [9.043, 8.041, 19.091], [5.149, 3.364, 6.375], [10.038, 2.383, 5.981], [9.385, 9.998, 7.825], [8.171, 4.303, 7.803], [5.798, 0.552, 6.82], [4.004, 1.863, 10.096], [9.48, 3.697, 8.551], [8.848, 3.365, 5.441], [2.306, 9.99, 10.733], [4.233, 8.568, 7.11], [7.878, 9.139, 10.885], [9.076, 3.396, 10.074], [7.244, 10.468, 6.44], [8.555, 5.945, 5.671], [9.135, 7.288, 6.39], [1.782, 1.814, 11.51], [5.206, 2.307, 9.158], [8.223, 7.359, 7.749], [0.26, 7.228, 6.568], [1.817, 6.752, 6.603], [8.934, 8.699, 5.589], [0.994, 0.398, 11.224], [1.134, 0.864, 24.583], [7.917, 9.69, 19.617], [3.728, 2.614, 23.498], [4.836, 7.736, 20.84], [8.977, 6.114, 23.474], [6.725, 4.038, 20.365], [2.612, 4.362, 23.202], [8.865, 7.387, 15.388], [7.857, 4.365, 23.19], [5.597, 0.995, 17.674], [5.099, 2.618, 24.971], [7.541, 9.608, 25.008], [6.393, 0.862, 24.594], [9.149, 6.141, 21.244], [3.729, 6.116, 23.495], [10.293, 7.807, 20.66], [8.975, 9.614, 23.474], [2.286, 2.611, 25.019], [9.208, 2.648, 21.28], [2.755, -0.272, 14.879], [7.901, 1.292, 14.405], [6.394, 4.364, 24.591], [10.344, 2.613, 24.95], [1.138, 4.361, 24.585], [3.04, 4.257, 19.499], [9.022, 4.138, 18.926], [6.422, 7.772, 14.999], [5.139, 0.87, 23.012], [5.139, 7.864, 23.011], [7.542, 6.114, 25.006], [2.284, 6.114, 25.011], [4.01, 9.606, 21.358], [7.858, 7.863, 23.187], [10.386, 0.867, 22.993], [5.239, 6.031, 19.355], [9.14, 9.578, 21.292], [10.386, 7.868, 22.995], [3.939, 1.99, 16.764], [7.087, 2.359, 17.606], [6.395, 7.861, 24.59], [1.352, 9.929, 16.237], [7.542, 2.615, 25.008], [1.138, 7.865, 24.582], [1.076, 9.303, 20.137], [3.727, 9.617, 23.494], [5.098, 9.617, 24.966], [10.101, 0.028, 15.459], [2.283, 9.614, 25.015], [2.775, 2.506, 18.493], [9.079, 0.872, 19.17], [7.916, 2.52, 19.729], [2.659, 1.079, 20.032], [10.345, 6.115, 24.949], [5.098, 6.115, 24.971], [3.37, 7.892, 19.559], [4.716, 0.954, 20.802], [0.992, 6.422, 19.808], [4.773, 4.375, 20.668], [7.144, 9.998, 17.689], [10.417, 3.78, 17.515], [8.975, 2.615, 23.475], [2.73, 9.699, 19.093], [2.61, 0.866, 23.2], [10.386, 4.362, 22.997], [4.682, -0.222, 18.928], [2.613, 7.868, 23.201], [5.136, 4.368, 23.012], [0.782, 2.832, 19.139], [10.342, 9.62, 24.948], [7.857, 0.863, 23.196], [5.495, 2.79, 14.381], [3.922, 1.474, 14.824], [6.14, 6.761, 12.787], [6.648, 8.201, 20.228], [4.01, 2.679, 21.496], [4.176, 8.469, 15.453], [7.383, 5.072, 11.321], [7.368, 5.53, 14.222], [4.78, 2.346, 19.119], [9.99, 7.267, 12.944], [2.898, 6.188, 18.3], [5.437, 0.098, 15.671], [0.124, 10.533, 12.494], [7.322, 3.418, 15.685], [2.372, 4.724, 14.917], [7.566, 6.074, 19.293], [1.894, 4.026, 17.037], [0.304, 4.513, 20.766], [3.611, 6.269, 15.889], [6.713, 1.777, 12.649], [9.923, 5.407, 11.743], [7.862, 9.905, 15.653], [2.202, 2.463, 14.441], [4.285, 1.057, 12.628], [1.495, 8.063, 12.926], [1.687, 0.624, 17.742], [2.856, 8.807, 17.225], [0.283, 0.887, 20.673], [3.932, 6.039, 21.477], [9.629, 3.119, 15.844], [6.697, 0.878, 20.266], [10.285, 1.753, 14.038]]}, "notes_on_the_results": {"known_limit": "Where our DFT code holds a lanthanide's 4f shell in the core, it uses pslibrary's PAW files with an added f projector. That projector was set by agreement with VASP, so a repeat in VASP isn't wholly independent. "}, "run_times": ["melt and quench of 2 cells with the learned potential PET-MAD, 64 runs (174 atoms): 4,081 to 6,000 s each on 4 vCPUs (AMD EPYC).", "r²SCAN relaxation in our DFT code, 128 runs (174 atoms): 169 to 997 s each on 16 vCPUs (AMD EPYC, Intel Xeon).", "HSE06 single point in our DFT code, 4 runs (174 atoms): 548 to 1,548 s each on 16 vCPUs (AMD EPYC, Intel Xeon)."]}